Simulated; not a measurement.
{"formula": "Ca3La2Pd2", "space_group": "C2/m", "property": "plasma frequency and Fermi velocity", "method": {"name": "r²SCAN", "program": "The DFT code and BoltzTraP2 26.3.1", "known_error": "In our tests on 28 metals, its plasma frequencies missed the measured ones by 13% in the median and were mostly too high, most of all in the magnets Fe and FeSn, at 1.7 and 2.6 times the measured."}, "notes": ["BoltzTraP2 interpolated the bands from 1909 irreducible k-points. The sums over the Fermi surface are at 300 K, without spin–orbit coupling. The plasma frequency is Drude's, unscreened. All electrons are taken to have one mean free path λ, which isn't calculated. Correlations that make electrons heavier are left out.", "These are the figures of the magnetic order that is given, and can change much with that order.", "The remaining notes are on the crystal's structure and ground state.", "r²SCAN can give a metal moments that are too large, or that the real one lacks, and can choose the wrong order."], "caution": "The crystal's structure or ground state is in some doubt; see the notes after the results.", "values": {"plasma_frequency_eV": 2.55, "rms_fermi_velocity_1e5_m_per_s": 2.78, "resistivity_times_mean_free_path_1e-16_ohm_m2": 22.8, "lowest_plasma_frequency_eV": 2.36, "highest_plasma_frequency_eV": 2.71, "resistivity_times_mean_free_path_along_best_axis_1e-16_ohm_m2": 21.1, "resistivity_times_mean_free_path_along_worst_axis_1e-16_ohm_m2": 26.1, "spin_polarisation_of_current_percent": 7}, "structure": {"cell": {"a": 12.901, "b": 3.959, "c": 9.433, "beta": 114.08}, "sites": [["Ca", "2a", 0, 0, 0], ["Ca", "4i", 0.1206, 0, 0.4272], ["La", "4i", 0.3237, 0, 0.1849], ["Pd", "4i", 0.3222, 0, 0.7727]], "relaxed_in": "r²SCAN", "starting_structure": "a calculated one from the Alexandria database"}, "ground_state": {"method": "r²SCAN", "program": "dft", "energy_above_hull_meV_per_atom": 43, "magnetic_order": "ferromagnetic", "kind_of_order_is_decided_in_this_method": false}, "notes_on_the_results": {"notes": ["The plasma frequency is 2.71 eV along b, 2.57 at 3° from the normal to the ab plane and 2.36 at 3° from a, with a root mean square of 2.55.", "The resistivity times λ is 21.1 × 10⁻¹⁶ Ω m² at 3° from the normal to the ab plane, 21.8 along b and 26.1 at 3° from a, with a harmonic mean of 22.8.", "The mean plasma frequency is 1.87 eV for the majority spin and 1.73 eV for the minority spin, which add in squares. In these sums the two spins have 0.49 and 0.52 states per eV and atom, with root-mean-square velocities of 2.91 and 2.65 × 10⁵ m/s. With one relaxation time, the current's spin polarisation is 7%, in favour of the majority spin.", "The remaining notes are on the crystal's structure and ground state.", "The magnetic order is undecided, since a rougher run with opposed spins, which are slight within the atomic spheres, ended near or below parallel spins and wasn't followed up."]}, "run_times": {"this_property": ["r²SCAN single point with band energies, 9 runs (7 atoms, 432 k-points, spin-polarised): from 49 s (bands at 262 k-points) to 69 s (bands at 765 k-points) on 16 vCPUs (AMD EPYC), summing to 8.9 min.", "BoltzTraP2, band interpolation and Boltzmann transport, 4 runs (7 atoms, 12 bands): from 4 s (111 irreducible k-points) to 19 s (1,909 irreducible k-points) on 4 vCPUs (AMD EPYC), summing to 34 s.", "Together these used 2.4 vCPU-hours."]}}